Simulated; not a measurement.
{"formula": "CdS", "space_group": "P6_3mc", "property": "an insulator's gap by GW with its levels iterated, and r²SCAN's screening held", "method": {"name": "evGW₀, starting from the crystal as relaxed in r²SCAN+rVV10", "program": "VASP 6.6.1; our DFT code", "as_run": ["evGW₀, by VASP on top of our DFT code's G₀W₀, on the structure that r²SCAN+rVV10 relaxed in our DFT code, without spin–orbit coupling or phonons. The levels in G are iterated, while the orbitals and the screening stay r²SCAN's."], "by_quantity": ["band gap, least direct gap: evGW₀"], "in_general": "The quasiparticle levels are put back into the Green's function until they reproduce themselves, while the orbitals and the screening stay r²SCAN's. That suits s and p semiconductors, and fails where r²SCAN's bands are poor. Spin–orbit coupling and phonons are left out. On nine simple solids it missed measured gaps, with phonons' effect removed, by 0.1 eV on average and 0.4 at worst. Our DFT code calculates the first step and VASP the further cycles. Our own scripts extrapolate the first step in plane waves and k-points, add the cycles' change, and interpolate onto denser bands."}, "notes": ["evGW₀, by VASP on top of our DFT code's G₀W₀, on the structure that r²SCAN+rVV10 relaxed in our DFT code, without spin–orbit coupling or phonons. The levels in G are iterated, while the orbitals and the screening stay r²SCAN's."], "values": {"band_gap_by_evGW₀_in_eV": 2.63, "least_direct_gap_by_evGW₀_in_eV": 2.63}, "structure": {"cell": {"a": 4.146, "c": 6.731}, "sites": [["Cd", "2b", "1/3", "2/3", 0], ["S", "2b", "1/3", "2/3", 0.3773]], "relaxed_in": "r²SCAN+rVV10", "starting_structure": "a measured one from the Crystallography Open Database"}, "notes_on_the_results": {"notes": ["Band gap by evGW₀: 2.63 eV, direct, at Γ.", "Between the two edge states r²SCAN gives a gap of 1.67 eV, one step of GW from it gives 2.48 and evGW₀ gives 2.63.", "One step keeps only the share Z of the correction, 0.77 at the top and 0.81 at the bottom, and iterating the levels restores part of the rest.", "Convergence: the first step is our DFT code's, extrapolated in its k-mesh and basis, with a remainder that is fitted to higher cutoffs in small cells. What the cycles add to it is VASP's, on 32 k-points with the screening cut off at 100 eV. The numerical error is about ±0.08 eV, its largest part from the first step's extrapolations."], "on_the_method": {"caveats": ["The numerical error is about ±0.08 eV, its largest part from the first step's extrapolations."], "uncertainty_of_the_calculation": {"band gap": "0.08 eV"}}}, "run_times": {"this_calculation": ["Our DFT code, G₀W₀@r²SCAN quasiparticle energies with their ground state, 6 runs (4 atoms): from 7 s (2×2×2 k-mesh, 253 bands, 100 eV screening cutoff) to 10 min (2×2×2 k-mesh, 1,846 bands, 400 eV screening cutoff) on 4 vCPUs (Intel Xeon), summing to 17 min.", "Our DFT code, r²SCAN+rVV10 single point with band energies (4 atoms, 144 k-points, bands at 23 k-points): 4 s on 4 vCPUs (Intel Xeon)."]}}